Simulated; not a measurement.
{"formula": "C3H4N6O", "space_group": "P2_1/c", "property": "Bader charges", "method": {"name": "r²SCAN+rVV10, with Bader's analysis of the density", "program": "our DFT code", "known_error": "In our tests on over 100 crystals, our DFT code's and VASP's mean charges of an element differed by 0.01 e in the median, and by about 0.3 e at most, in perchlorates, where our DFT code's match a calculation with all the electrons."}, "notes": ["Sites are numbered by element in the order of the structure's list, and are given only where an element's atoms differ by 0.05 e or more.", "A Bader charge is not an oxidation state: in a salt it's usually smaller, and in an alloy it also counts how the atoms share the space.", "Our own script averages the atoms' charges, and gives any maximum of the density on a bond between two like atoms of a non-metal or metalloid to those atoms.", "The remaining notes are on the crystal's structure and ground state.", "In a crystal of molecules, the gap in r²SCAN+rVV10 was typically 35 to 45% narrower than by G₀W₀ in our tests."], "values": {"mean_charges_e": {"C": 0.74, "H": 0.12, "O": -0.53, "N": -0.36}, "charges_of_unlike_sites_e": {"C1": 1.62, "C2": 0.33, "C3": 0.28, "N1": -0.86, "N2": -0.07, "N3": 0.34, "N4": -0.79, "N5": -0.7, "N6": -0.09}, "mean_basin_volumes_Å3": {"C": 7.0, "H": 6.0, "O": 15.5, "N": 12.0}}, "structure": {"cell": {"a": 5.944, "b": 7.892, "c": 11.443, "beta": 98.67}, "sites": [["C", "4e", 0.0304, 0.1366, 0.3909], ["C", "4e", 0.2732, 0.6849, 0.5813], ["C", "4e", 0.3328, 0.7187, 0.2001], ["H", "4e", 0.2677, 0.5483, 0.5928], ["H", "4e", 0.3614, 0.6976, 0.7767], ["H", "4e", 0.3874, 0.7174, 0.5187], ["H", "4e", 0.4797, 0.6358, 0.2005], ["O", "4e", 0.2855, 0.0286, 0.8569], ["N", "4e", 0.0455, 0.7502, 0.039], ["N", "4e", 0.1091, 0.2329, 0.0577], ["N", "4e", 0.1157, 0.014, 0.782], ["N", "4e", 0.13, 0.6112, 0.207], ["N", "4e", 0.2308, 0.0787, 0.438], ["N", "4e", 0.2741, 0.1648, 0.5429]], "relaxed_in": "r²SCAN+rVV10", "starting_structure": "a measured one from the Crystallography Open Database"}, "ground_state": {"method": "r²SCAN+rVV10", "program": "our DFT code", "energy_above_hull_meV_per_atom": 495, "magnetic_order": "none"}, "notes_on_the_results": {"notes": ["The remaining notes are on the crystal's structure and ground state.", "Its volume ends 6% smaller than in the measured structure from which it began. The calculation leaves out thermal and zero-point expansion."]}, "run_times": {"this_property": ["Our DFT code, r²SCAN+rVV10 single point with Bader charges (56 atoms, 72 k-points): 16 s on 16 vCPUs (AMD EPYC)."]}}